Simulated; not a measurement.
{"material": "Si₀.₃₇₅Ge₀.₆₂₅/Ge on Si(110)", "family": "junctions of silicon, germanium and tin", "design": {"substrate": "Si", "face": "110", "first": "Si0.375Ge0.625", "second": "Ge"}, "junction": "Si₀.₃₇₅Ge₀.₆₂₅/Ge on Si(110)", "substrate": "Si", "face": "110", "method": "VASP. Each layer is strained to the substrate's lattice and relaxed in r²SCAN+rVV10. Its band edges are HSE06's, plus the shift that spin–orbit coupling gives the valence edge in r²SCAN. A superlattice of the two, relaxed in r²SCAN, lines them up. An alloy's conduction edge is the centre of its lowest unfolded valley. Its valence edge comes from the centre of its cell's three top levels, split again by the standard three-band formula, with its parents' calculated splitting under this strain and the cell's own strength of spin–orbit coupling.", "check_against_measurements": {"summary": "Against 19 measured junctions on (001), the barrier for holes missed by 0.10 eV on average, which passed narrowly. Most were measured by only one laboratory each, 17 have pure silicon as one side, and only three differ in tin, by up to 10%. The four barriers for electrons all join silicon to alloys with at most 35% germanium, so those in germanium-rich or tin alloys are unchecked, as are junctions of germanium with its tin alloys, the (110) face and the gaps.", "properties": {"barrier for holes": {"bar": "met", "least_change_taken_as_resolved": "0.2 eV"}, "barrier for electrons": {"bar": "missed, with only four measured junctions against the six needed, though those were 0.05 eV off on average", "least_change_taken_as_resolved": "0.2 eV"}}}, "limits": "The atoms are at rest and the interfaces abrupt. Each layer is taken as coherent and uniform, whether or not it could be grown so. This method's gaps are mostly too small, by up to about 0.3 eV in cubic III–V compounds, 0.5 in cubic II–VI ones and 0.9 in ZnO, so it can close a narrow gap that is really open. Against the centre of the top levels in cells of 256 atoms, in r²SCAN without spin–orbit coupling, an alloy's valence edge was mostly within 0.04 eV, but up to 0.12 too low in alloys of very unlike anions, whose highest, partly localised level lay up to 0.18 above it. The small cell also mixes the valleys, so the conduction edge can lie 0.3 eV above the cell's lowest level, and is then uncertain by about 0.1.", "definition": "A barrier is the step in energy that a carrier meets in passing from the first layer into the second, as the mean of the superlattice's two interfaces. For electrons it is the second layer's conduction edge less the first's, and for holes the first layer's valence edge less the second's.", "barriers_eV": {"HSE06": {"electrons": 0.013, "holes": -0.405}, "HSE06 with spin–orbit coupling": {"electrons": 0.013, "holes": -0.416}}, "alignment_as_calculated": "of type II, with electrons in the first layer and holes in the second, whose edges lie 0.16 eV apart (within the method's error of touching), though its smaller barrier is near enough to zero for the method's error to change the type", "first_layer": {"material": "Si0.375Ge0.625", "cell": "one special quasirandom structure of 32 atoms", "unstrained_a_by_Vegards_law_A": 5.568, "mean_strain_in_plane_percent": -2.44, "strain_along_growth_axis_percent": 1.05, "mean_tensile_stress_in_plane_GPa": -4.8, "mean_bond_lengths_A": {"Ge–Ge": 2.409, "Si–Ge": 2.371, "Si–Si": 2.337}, "band_gap_eV": {"HSE06": 0.626, "HSE06 with spin–orbit coupling": 0.575}, "HSE06_valleys_above_conduction_edge_eV": {"Δ": [0.3, 0.29, 0.0], "X": [0.41, 0.4, 0.01], "L": [0.9, 0.89, 0.45, 0.46], "Γ": [1.55]}, "splitting_of_top_two_valence_bands_from_its_parents_under_this_strain_eV": 0.117, "small_cells_own_highest_level_above_the_valence_edge_eV": -0.002, "structure_before_relaxing": {"cell_A": [[7.682, 0.0, 0.0], [0.0, 10.864, 0.0], [0.0, 0.0, 7.992]], "symbols": ["Si", "Ge", "Ge", "Ge", "Si", "Si", "Si", "Ge", "Ge", "Ge", "Si", "Ge", "Ge", "Ge", "Ge", "Si", "Si", "Ge", "Si", "Ge", "Si", "Ge", "Ge", "Si", "Ge", "Ge", "Ge", "Ge", "Ge", "Si", "Ge", "Si"], "positions_A": [[0.0, 0.0, 0.999], [0.0, 1.358, 2.997], [1.92, 2.716, 2.997], [1.92, 4.074, 0.999], [0.0, 0.0, 4.995], [0.0, 1.358, 6.993], [1.92, 2.716, 6.993], [1.92, 4.074, 4.995], [0.0, 5.432, 0.999], [0.0, 6.79, 2.997], [1.92, 8.148, 2.997], [1.92, 9.506, 0.999], [0.0, 5.432, 4.995], [0.0, 6.79, 6.993], [1.92, 8.148, 6.993], [1.92, 9.506, 4.995], [3.841, 0.0, 0.999], [3.841, 1.358, 2.997], [5.762, 2.716, 2.997], [5.762, 4.074, 0.999], [3.841, 0.0, 4.995], [3.841, 1.358, 6.993], [5.762, 2.716, 6.993], [5.762, 4.074, 4.995], [3.841, 5.432, 0.999], [3.841, 6.79, 2.997], [5.762, 8.148, 2.997], [5.762, 9.506, 0.999], [3.841, 5.432, 4.995], [3.841, 6.79, 6.993], [5.762, 8.148, 6.993], [5.762, 9.506, 4.995]]}, "structure_after_relaxing": {"cell_A": [[7.682, 0.0, 0.0], [0.0, 10.864, 0.0], [0.0, 0.0, 7.957]], "symbols": ["Si", "Ge", "Ge", "Ge", "Si", "Si", "Si", "Ge", "Ge", "Ge", "Si", "Ge", "Ge", "Ge", "Ge", "Si", "Si", "Ge", "Si", "Ge", "Si", "Ge", "Ge", "Si", "Ge", "Ge", "Ge", "Ge", "Ge", "Si", "Ge", "Si"], "positions_A": [[0.002, 0.038, 0.971], [-0.029, 1.318, 2.993], [1.925, 2.708, 2.986], [1.921, 4.029, 0.959], [0.005, -0.005, 4.997], [0.022, 1.313, 6.953], [1.897, 2.677, 6.959], [1.922, 4.025, 5.008], [0.002, 5.452, 1.0], [0.026, 6.81, 2.997], [1.918, 8.205, 3.013], [1.92, 9.518, 1.017], [-0.022, 5.416, 4.969], [-0.007, 6.787, 6.951], [1.946, 8.179, 6.932], [1.92, 9.52, 4.952], [3.841, 0.022, 0.998], [3.871, 1.315, 2.994], [5.757, 2.725, 3.012], [5.759, 4.033, 1.018], [3.837, -0.021, 4.97], [3.817, 1.309, 6.953], [5.786, 2.702, 6.933], [5.758, 4.034, 4.952], [3.838, 5.47, 0.968], [3.815, 6.809, 2.995], [5.765, 8.213, 3.01], [5.763, 9.54, 0.983], [3.863, 5.435, 4.999], [3.848, 6.79, 6.95], [5.735, 8.186, 6.934], [5.763, 9.542, 4.984]]}}, "second_layer": {"material": "Ge", "cell": "four atoms", "unstrained_a_by_Vegards_law_A": 5.65, "mean_strain_in_plane_percent": -3.86, "strain_along_growth_axis_percent": 2.18, "mean_tensile_stress_in_plane_GPa": -7.5, "mean_bond_lengths_A": {"Ge–Ge": 2.403}, "band_gap_eV": {"HSE06": 0.235, "HSE06 with spin–orbit coupling": 0.173}, "HSE06_valleys_above_conduction_edge_eV": {"X": [0.79, 0.79, -0.0], "Δ": [0.6, 0.6, 0.05], "L": [0.93, 0.93, 0.12, 0.12], "Γ": [0.78]}, "r2SCAN_splitting_of_top_two_valence_bands_eV": 0.193, "structure_before_relaxing": {"cell_A": [[3.841, 0.0, 0.0], [0.0, 5.432, 0.0], [0.0, 0.0, 4.091]], "symbols": ["Ge", "Ge", "Ge", "Ge"], "positions_A": [[0.0, 0.0, 1.023], [0.0, 1.358, 3.068], [1.92, 2.716, 3.068], [1.92, 4.074, 1.023]]}, "structure_after_relaxing": {"cell_A": [[3.841, 0.0, 0.0], [0.0, 5.432, 0.0], [0.0, 0.0, 4.082]], "symbols": ["Ge", "Ge", "Ge", "Ge"], "positions_A": [[0.0, 0.025, 1.021], [-0.0, 1.333, 3.062], [1.92, 2.741, 3.062], [1.92, 4.049, 1.021]]}}, "superlattice_before_relaxing": {"cell_A": [[7.682, 0.0, 0.0], [0.0, 10.864, 0.0], [0.0, 0.0, 32.242]], "symbols": ["Si", "Ge", "Ge", "Ge", "Si", "Si", "Si", "Ge", "Ge", "Ge", "Si", "Ge", "Ge", "Ge", "Ge", "Si", "Si", "Ge", "Si", "Ge", "Si", "Ge", "Ge", "Si", "Ge", "Ge", "Ge", "Ge", "Ge", "Si", "Ge", "Si", "Si", "Ge", "Ge", "Ge", "Si", "Si", "Si", "Ge", "Ge", "Ge", "Si", "Ge", "Ge", "Ge", "Ge", "Si", "Si", "Ge", "Si", "Ge", "Si", "Ge", "Ge", "Si", "Ge", "Ge", "Ge", "Ge", "Ge", "Si", "Ge", "Si", "Ge", "Ge", "Ge", "Ge", "Ge", "Ge", "Ge", "Ge", "Ge", "Ge", "Ge", "Ge", "Ge", "Ge", "Ge", "Ge", "Ge", "Ge", "Ge", "Ge", "Ge", "Ge", "Ge", "Ge", "Ge", "Ge", "Ge", "Ge", "Ge", "Ge", "Ge", "Ge", "Ge", "Ge", "Ge", "Ge", "Ge", "Ge", "Ge", "Ge", "Ge", "Ge", "Ge", "Ge", "Ge", "Ge", "Ge", "Ge", "Ge", "Ge", "Ge", "Ge", "Ge", "Ge", "Ge", "Ge", "Ge", "Ge", "Ge", "Ge", "Ge", "Ge", "Ge", "Ge"], "positions_A": [[0.002, 0.038, 0.971], [7.653, 1.318, 2.993], [1.925, 2.708, 2.986], [1.921, 4.029, 0.959], [0.005, 10.859, 4.997], [0.022, 1.313, 6.953], [1.897, 2.677, 6.959], [1.922, 4.025, 5.008], [0.002, 5.452, 1.0], [0.026, 6.81, 2.997], [1.918, 8.205, 3.013], [1.92, 9.518, 1.017], [7.66, 5.416, 4.969], [7.675, 6.787, 6.951], [1.946, 8.179, 6.932], [1.92, 9.52, 4.952], [3.841, 0.022, 0.998], [3.871, 1.315, 2.994], [5.757, 2.725, 3.012], [5.759, 4.033, 1.018], [3.837, 10.843, 4.97], [3.817, 1.309, 6.953], [5.786, 2.702, 6.933], [5.758, 4.034, 4.952], [3.838, 5.47, 0.968], [3.815, 6.809, 2.995], [5.765, 8.213, 3.01], [5.763, 9.54, 0.983], [3.863, 5.435, 4.999], [3.848, 6.79, 6.95], [5.735, 8.186, 6.934], [5.763, 9.542, 4.984], [0.002, 0.038, 8.928], [7.653, 1.318, 10.95], [1.925, 2.708, 10.942], [1.921, 4.029, 8.916], [0.005, 10.859, 12.954], [0.022, 1.313, 14.91], [1.897, 2.677, 14.915], [1.922, 4.025, 12.964], [0.002, 5.452, 8.956], [0.026, 6.81, 10.953], [1.918, 8.205, 10.969], [1.92, 9.518, 8.974], [7.66, 5.416, 12.925], [7.675, 6.787, 14.908], [1.946, 8.179, 14.888], [1.92, 9.52, 12.908], [3.841, 0.022, 8.955], [3.871, 1.315, 10.95], [5.757, 2.725, 10.968], [5.759, 4.033, 8.974], [3.837, 10.843, 12.926], [3.817, 1.309, 14.91], [5.786, 2.702, 14.89], [5.758, 4.034, 12.908], [3.838, 5.47, 8.924], [3.815, 6.809, 10.952], [5.765, 8.213, 10.967], [5.763, 9.54, 8.94], [3.863, 5.435, 12.956], [3.848, 6.79, 14.907], [5.735, 8.186, 14.89], [5.763, 9.542, 12.94], [0.0, 0.025, 16.934], [0.0, 1.333, 18.975], [1.92, 2.741, 18.975], [1.92, 4.049, 16.934], [0.0, 0.025, 21.016], [0.0, 1.333, 23.057], [1.92, 2.741, 23.057], [1.92, 4.049, 21.016], [0.0, 0.025, 25.098], [0.0, 1.333, 27.139], [1.92, 2.741, 27.139], [1.92, 4.049, 25.098], [0.0, 0.025, 29.18], [0.0, 1.333, 31.221], [1.92, 2.741, 31.221], [1.92, 4.049, 29.18], [0.0, 5.457, 16.934], [0.0, 6.765, 18.975], [1.92, 8.173, 18.975], [1.92, 9.481, 16.934], [0.0, 5.457, 21.016], [0.0, 6.765, 23.057], [1.92, 8.173, 23.057], [1.92, 9.481, 21.016], [0.0, 5.457, 25.098], [0.0, 6.765, 27.139], [1.92, 8.173, 27.139], [1.92, 9.481, 25.098], [0.0, 5.457, 29.18], [0.0, 6.765, 31.221], [1.92, 8.173, 31.221], [1.92, 9.481, 29.18], [3.841, 0.025, 16.934], [3.841, 1.333, 18.975], [5.762, 2.741, 18.975], [5.762, 4.049, 16.934], [3.841, 0.025, 21.016], [3.841, 1.333, 23.057], [5.762, 2.741, 23.057], [5.762, 4.049, 21.016], [3.841, 0.025, 25.098], [3.841, 1.333, 27.139], [5.762, 2.741, 27.139], [5.762, 4.049, 25.098], [3.841, 0.025, 29.18], [3.841, 1.333, 31.221], [5.762, 2.741, 31.221], [5.762, 4.049, 29.18], [3.841, 5.457, 16.934], [3.841, 6.765, 18.975], [5.762, 8.173, 18.975], [5.762, 9.481, 16.934], [3.841, 5.457, 21.016], [3.841, 6.765, 23.057], [5.762, 8.173, 23.057], [5.762, 9.481, 21.016], [3.841, 5.457, 25.098], [3.841, 6.765, 27.139], [5.762, 8.173, 27.139], [5.762, 9.481, 25.098], [3.841, 5.457, 29.18], [3.841, 6.765, 31.221], [5.762, 8.173, 31.221], [5.762, 9.481, 29.18]]}, "superlattice_after_relaxing": {"cell_A": [[7.682, 0.0, 0.0], [0.0, 10.864, 0.0], [0.0, 0.0, 32.242]], "symbols": ["Si", "Ge", "Ge", "Ge", "Si", "Si", "Si", "Ge", "Ge", "Ge", "Si", "Ge", "Ge", "Ge", "Ge", "Si", "Si", "Ge", "Si", "Ge", "Si", "Ge", "Ge", "Si", "Ge", "Ge", "Ge", "Ge", "Ge", "Si", "Ge", "Si", "Si", "Ge", "Ge", "Ge", "Si", "Si", "Si", "Ge", "Ge", "Ge", "Si", "Ge", "Ge", "Ge", "Ge", "Si", "Si", "Ge", "Si", "Ge", "Si", "Ge", "Ge", "Si", "Ge", "Ge", "Ge", "Ge", "Ge", "Si", "Ge", "Si", "Ge", "Ge", "Ge", "Ge", "Ge", "Ge", "Ge", "Ge", "Ge", "Ge", "Ge", "Ge", "Ge", "Ge", "Ge", "Ge", "Ge", "Ge", "Ge", "Ge", "Ge", "Ge", "Ge", "Ge", "Ge", "Ge", "Ge", "Ge", "Ge", "Ge", "Ge", "Ge", "Ge", "Ge", "Ge", "Ge", "Ge", "Ge", "Ge", "Ge", "Ge", "Ge", "Ge", "Ge", "Ge", "Ge", "Ge", "Ge", "Ge", "Ge", "Ge", "Ge", "Ge", "Ge", "Ge", "Ge", "Ge", "Ge", "Ge", "Ge", "Ge", "Ge", "Ge", "Ge"], "positions_A": [[-0.002, 0.023, 1.006], [7.649, 1.314, 3.014], [1.923, 2.7, 2.994], [1.921, 4.056, 0.992], [0.006, 10.859, 5.014], [0.022, 1.315, 6.963], [1.896, 2.679, 6.968], [1.922, 4.023, 5.014], [-0.003, 5.464, 0.993], [0.025, 6.82, 2.995], [1.919, 8.209, 3.024], [1.92, 9.521, 1.029], [7.659, 5.416, 4.966], [7.675, 6.788, 6.952], [1.947, 8.18, 6.936], [1.92, 9.523, 4.961], [3.843, 0.02, 0.992], [3.874, 1.311, 2.993], [5.759, 2.723, 3.026], [5.761, 4.04, 1.043], [3.837, 10.845, 4.974], [3.816, 1.312, 6.955], [5.787, 2.704, 6.939], [5.758, 4.034, 4.96], [3.843, 5.466, 1.006], [3.817, 6.819, 3.017], [5.763, 8.22, 3.019], [5.762, 9.531, 0.977], [3.863, 5.435, 5.012], [3.848, 6.79, 6.961], [5.734, 8.187, 6.939], [5.762, 9.548, 4.992], [0.001, 0.039, 8.932], [7.651, 1.317, 10.951], [1.925, 2.707, 10.953], [1.921, 4.03, 8.925], [0.006, 10.857, 12.951], [0.021, 1.328, 14.885], [1.896, 2.683, 14.927], [1.922, 4.029, 12.974], [0.002, 5.455, 8.962], [0.028, 6.815, 10.962], [1.918, 8.209, 10.972], [1.92, 9.521, 8.977], [7.659, 5.418, 12.933], [7.675, 6.781, 14.925], [1.948, 8.167, 14.878], [1.92, 9.52, 12.909], [3.841, 0.023, 8.955], [3.872, 1.313, 10.951], [5.757, 2.725, 10.968], [5.759, 4.035, 8.979], [3.837, 10.841, 12.927], [3.818, 1.326, 14.892], [5.788, 2.709, 14.873], [5.758, 4.039, 12.899], [3.838, 5.472, 8.934], [3.814, 6.814, 10.961], [5.764, 8.216, 10.979], [5.763, 9.541, 8.947], [3.864, 5.436, 12.962], [3.848, 6.783, 14.918], [5.734, 8.179, 14.907], [5.763, 9.542, 12.956], [0.003, 0.042, 16.895], [0.002, 1.334, 18.952], [1.922, 2.748, 18.965], [1.921, 4.02, 16.898], [-0.0, 0.025, 20.998], [-0.0, 1.328, 23.046], [1.921, 2.738, 23.047], [1.92, 4.049, 21.008], [-0.0, 0.026, 25.095], [0.0, 1.334, 27.139], [1.921, 2.742, 27.13], [1.921, 4.046, 25.088], [-0.0, 0.028, 29.185], [0.002, 1.315, 31.247], [1.921, 2.732, 31.209], [1.921, 4.044, 29.173], [0.005, 5.446, 16.939], [0.002, 6.755, 18.976], [1.919, 8.17, 18.964], [1.92, 9.479, 16.923], [-0.0, 5.456, 21.018], [-0.0, 6.765, 23.054], [1.92, 8.174, 23.051], [1.921, 9.478, 21.006], [0.0, 5.455, 25.092], [-0.0, 6.76, 27.132], [1.92, 8.171, 27.138], [1.921, 9.479, 25.096], [0.001, 5.455, 29.173], [-0.0, 6.772, 31.203], [1.92, 8.188, 31.231], [1.92, 9.481, 29.18], [3.839, 0.027, 16.941], [3.839, 1.335, 18.976], [5.76, 2.744, 18.96], [5.76, 4.042, 16.908], [3.842, 0.023, 21.012], [3.841, 1.328, 23.054], [5.761, 2.739, 23.051], [5.762, 4.046, 21.008], [3.841, 0.025, 25.098], [3.841, 1.334, 27.14], [5.761, 2.743, 27.142], [5.762, 4.046, 25.095], [3.841, 0.027, 29.182], [3.839, 1.314, 31.24], [5.761, 2.732, 31.238], [5.762, 4.043, 29.192], [3.835, 5.462, 16.893], [3.839, 6.754, 18.953], [5.763, 8.167, 18.967], [5.763, 9.49, 16.94], [3.841, 5.458, 21.003], [3.841, 6.765, 23.046], [5.762, 8.174, 23.05], [5.762, 9.476, 21.007], [3.841, 5.456, 25.088], [3.842, 6.76, 27.132], [5.762, 8.171, 27.128], [5.762, 9.48, 25.091], [3.841, 5.456, 29.176], [3.841, 6.773, 31.21], [5.762, 8.183, 31.203], [5.762, 9.482, 29.164]]}, "run_times": ["r²SCAN+rVV10 relaxation of a strained layer in VASP, 2 runs (4 to 32 atoms): 193 to 2,989 s each on 16 vCPUs (AMD EPYC, Intel Xeon).", "r²SCAN and HSE06 levels of a strained layer in VASP, 2 runs (4 to 32 atoms): 400 to 1,769 s each on 16 vCPUs (AMD EPYC).", "r²SCAN levels of a strained layer, without and with spin–orbit coupling, in VASP, 2 runs (4 to 32 atoms): 54 to 502 s each on 16 vCPUs (AMD EPYC, Intel Xeon).", "r²SCAN relaxation of the superlattice in VASP (128 atoms): 1,465 s on 60 vCPUs (Intel Xeon)."]}